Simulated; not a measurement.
{"formula": "Hf3ZrS8", "space_group": "R-3m", "property": "orbital make-up of the electronic states", "method": {"name": "r²SCAN+rVV10, with Löwdin's projections of the states", "program": "our DFT code", "known_error": "In our tests on 61 crystals, our DFT code and VASP agreed within 0.05 eV on a centre and 1 point on a share nine times in ten, but another choice of orbitals often changes a share by 10 to 60% of itself, and typically moves a centre by 0.1 eV, or by 0.3 for an early metal's d and 0.7 for a metal's p."}, "notes": ["Our DFT code projects the states on free atoms' orbitals, made orthogonal by Löwdin's method, and our own script averages over energy, so counts and shares are approximate.", "A shell's centre is the mean energy of the middle 80% of its filled states, over all its element's atoms, and its marks are the means around their 10% and 90% points. Its count includes its share of the bonds, so a formally empty shell has one too.", "Energies are from the valence-band top, and states are counted down to −17 eV. A shell may have gaps between its marks, so its centre is a mean and needn't be a level. Weight in a distant band can pull a mark far out, and the centre too.", "The shares of the highest filled and the lowest empty state are means over any states that are degenerate with them. Those within 0.3 eV can differ, since a flatter band nearby can outweigh that state.", "The rest of the states lies in shells that aren't named, such as most elements' outer s, or in no orbital, as between the atoms. Most metals' empty p shells aren't projected on, so their neighbours' counts and shares take in part of that weight.", "These states are calculated without spin–orbit coupling, which would split Hf 5d.", "The remaining notes are on the crystal's structure and ground state.", "The gap in r²SCAN+rVV10 is typically 20 to 30% too narrow, by our tests."], "structure": {"cell": {"a": 7.289, "c": 18.011}, "sites": [["Hf", "9d", 0.5, 0, 0.5], ["Zr", "3b", 0, 0, 0.5], ["S", "6c", 0, 0, 0.2463], ["S", "18h", 0.1653, 0.8347, 0.0868]], "relaxed_in": "r²SCAN+rVV10", "starting_structure": "a calculated one from the Alexandria database"}, "values": {"filled_shells": {"Hf 5d": {"electrons_per_atom": 2.6, "centre_eV": null, "lower_mark_eV": null, "upper_mark_eV": -1.7}, "Zr 4d": {"electrons_per_atom": 2.6, "centre_eV": null, "lower_mark_eV": null, "upper_mark_eV": -1.6}, "S 3p": {"electrons_per_atom": 4.6, "centre_eV": -2.38, "lower_mark_eV": -4.0, "upper_mark_eV": -0.8}}, "shares_within_0.3_eV_of_the_valence_band_top_percent": {"S 3p": 96, "Hf 5d": 1, "Zr 4d": 1, "the rest": 2}, "shares_within_0.3_eV_of_the_conduction_band_bottom_percent": {"Hf 5d": 46, "Zr 4d": 27, "S 3p": 19, "the rest": 8}, "shares_of_the_highest_filled_state_percent": {"S 3p": 98, "the rest": 2}, "shares_of_the_lowest_empty_state_percent": {"Hf 5d": 51, "Zr 4d": 24, "S 3p": 17, "the rest": 8}}, "ground_state": {"method": "r²SCAN+rVV10", "program": "our DFT code", "energy_above_hull_meV_per_atom": 8, "magnetic_order": "none"}, "notes_on_the_results": {"notes": ["Part of Hf 5d lies far down, among the s bands, which pull its lower mark down to −11.7 eV, and can pull its centre too, which comes out at −3.82 eV, so neither is given as a value.", "Part of Zr 4d lies far down, among the s bands, which pull its lower mark down to −10.2 eV, and can pull its centre too, which comes out at −3.46 eV, so neither is given as a value."]}, "run_times": {"this_property": ["Our DFT code, r²SCAN+rVV10 single point with density of states (12 atoms, 5×5×5 k-mesh, 10×10×10 k-mesh for the density of states): 23 s on 16 vCPUs (AMD EPYC)."]}}